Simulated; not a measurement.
{"formula": "LaPdBr", "space_group": "P-3m1", "property": "effective masses", "method": {"name": "r²SCAN+rVV10 without spin–orbit coupling or phonons, as the bare bands' conductivity masses, averaged over each edge's carriers at 300 K", "program": "The DFT code and BoltzTraP2 26.3.1"}, "notes": ["A carrier's mass is the harmonic mean over directions.", "The distance to the next band is the least at one k-point, among the states within 0.1 eV of the edge.", "Coordinates of k are in the reciprocal axes of the conventional cell."], "caution": "Some of these results are doubtful; see the notes after them.", "values": {"electron_mass_mₑ": 5.9, "electron_masses_by_direction_mₑ": {"in the ab plane": 4.5, "along c": 17}, "electron_density_of_states_mass_mₑ": 11, "effective_density_of_conduction_states_at_300_K_per_cm3": 8.9e+20, "conduction_bottom_at": "L", "distance_to_the_next_conduction_band_eV": 0.05, "hole_mass_mₑ": 2.0, "hole_masses_by_direction_mₑ": {"in the ab plane": 1.4, "along c": 6.6}, "hole_density_of_states_mass_mₑ": 8.4, "effective_density_of_valence_states_at_300_K_per_cm3": 6.1e+20, "valence_top_at": "near k = (0.24, 0, 0.34)", "distance_to_the_next_valence_band_eV": 1.15}, "structure": {"cell": {"a": 4.351, "c": 10.701}, "sites": [["La", "2c", 0, 0, 0.1861], ["Pd", "2d", "1/3", "2/3", 0.0405], ["Br", "2d", "1/3", "2/3", 0.6403]], "relaxed_in": "r²SCAN+rVV10", "starting_structure": "a calculated one from the Alexandria database"}, "ground_state": {"method": "r²SCAN+rVV10", "program": "dft", "energy_above_hull_meV_per_atom": 55, "magnetic_order": "none"}, "notes_on_the_results": {"notes": ["The remaining notes are on the crystal's structure and ground state.", "In our tests on compounds of Rh, Ir, Pd, Pt or Au with oxygen or a halogen, so narrow a gap in r²SCAN+rVV10 was typically 45 to 65% narrower than HSE06's, which may itself be too wide."], "on_the_method": {"known_error": "We have no test on bands as narrow as its electrons', whose masses depend strongly on the functional, and whose real carriers often hop as small polarons, while in our tests the holes' masses of nine semiconductors were 13% off HSE06's."}}, "run_times": {"this_property": ["r²SCAN+rVV10 single point with band energies, 2 runs (6 atoms, 144 k-points): 7 s (bands at 1 k-point) and 11 s (bands at 50 k-points) on 4 vCPUs (Intel Xeon).", "r²SCAN+rVV10 single point with band energies, 4 runs (6 atoms, 144 k-points): from 12 s (bands at 265 k-points) to 27 s (bands at 320 k-points) on 16 vCPUs (Intel Xeon), summing to 74 s.", "BoltzTraP2, band interpolation and Boltzmann transport (6 atoms, 4 bands, 548 irreducible k-points): 9 s on 4 vCPUs (AMD EPYC).", "Together these used 22 vCPU-minutes."]}}